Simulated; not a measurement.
{"material": "YIn₃ on β-Ga₂O₃(100)", "family": "contacts to zinc oxide and gallium oxide", "design": {"semiconductor": "beta-Ga2O3", "face": "(100)", "contact": "YIn3"}, "name": "YIn₃ on β-Ga₂O₃(100)", "semiconductor": "beta-Ga2O3", "semiconductor_face": "(100)", "contact": "YIn3", "contact_structure": "relaxed from COD 1539399", "contact_space_group": "Pm-3m", "spin": "none, so any magnetic order is left out", "terminating_element": null, "segregated_element": null, "method": "Periodic cells of alternating semiconductor and contact, each with two interfaces and its own orientation of the contact, which takes the strain. The learned potential PET-MAD chose each cell's endings and arrangement. The DFT code then relaxed all but the semiconductor's middle in r²SCAN (PAW, 480 eV). A barrier joins r²SCAN's Fermi level to the bulk's HSE06 band edges through the electrostatic potential in that middle. It and the interface energy are means of the cell's two interfaces. The interface energy is against the bulk semiconductor and the strained contact, whose strain energy is the learned potential's, at the chemical potentials given, which are in the middle of any range that is left free, and against the pure element for any added atoms. That with no reservoir has each cell at the potentials that favour it least, of those that the two crystals allow. A relaxation has settled once its forces are under 0.12 eV/Å and the next step promises under 0.03 eV, or once they are under 0.35 eV/Å and two steps have gained under 0.03 eV.", "check_against_measurements": {"summary": "This method failed its comparison with measurements on such contacts. Against published electron barriers of 28 contacts on ZnO and β-Ga₂O₃, it was 0.57 eV off (root mean square), and 0.28 eV too low on average. The difference between two contacts was 0.75 eV off, which is worse than the 0.25 eV of predicting none, as it makes barriers vary with the metal far more than measured ones do. Compounds and interface energies are unchecked. That comparison came before the search was made to favour stoichiometric faces, and a rerun of most of its cases was still worse than predicting none. The calculated gaps of ZnO and β-Ga₂O₃ are only 2.50 and 4.19 eV, against a measured 3.35 (as quoted in Allen's thesis, University of Canterbury, 2008) and 4.88 (as quoted by Mock et al., Physical Review B 96, 245205, 2017), so hole barriers are probably too low. So these values are this method's, and aren't known to be a real contact's.", "properties": {}}, "notes": ["every interface is clean and at 0 K; the search lets the outer 3 to 4 Å of each crystal mix, which for a reactive metal can take up most or all of the contact, as that may be only 11 Å thick", "the search is short and can miss the lowest arrangement, and the barriers have no image lowering or band bending", "the k-mesh is shifted to leave out the zone's centre, so states at a band's very edge aren't sampled; a negative barrier means that the Fermi level lies in the band, and its size is rough", "in choosing the cells, any more or less O than a stoichiometric face has was priced at whichever end of the semiconductor's range of chemical potentials favours it least"], "caution": "Some of these results are doubtful; see the notes after them.", "electron_barrier_eV": 0.2, "hole_barrier_eV": 3.99, "hse06_band_gap_eV": 4.19, "interface_energy_J_per_m2": -2.74, "interface_energy_with_no_reservoir_J_per_m2": -0.57, "values_are": "means over the cells", "cells_without_a_result": 0, "barrier_standard_error_eV": 0.19, "barrier_standard_error_is": "from the 0.27 eV by which such a contact's cells usually scatter", "chemical_potentials_against_the_elements_eV": {"Ga": -2.61, "O": -1.74, "Y": -1.08, "In": -0.36}, "cells": [{"contact_face": "(111)", "contact_strains_percent": [2.8, -6.9], "area_angstrom2": 35.3, "formula": "Ga34In16O55Y9", "electron_barrier_eV": 0.12, "hole_barrier_eV": 4.07, "interface_energy_J_per_m2": -3.19, "rough_electron_barriers_at_the_semiconductors_upper_and_lower_faces_from_the_field_in_its_middle_eV": [0.07, 0.17], "k_mesh": [6, 6, 1], "largest_force_eV_per_angstrom": 0.036, "relaxation_settled": true, "thickest_mixed_layer_angstrom": 4.2, "contact_atoms": 25, "contact_atoms_over_3.6_angstrom_from_the_semiconductors": 12, "structure_from_the_learned_potential": {"lattice_angstrom": [[-6.077, 0.0, 0.0], [-3.038, -5.808, 0.0], [0.307, -2.108, 45.298]], "species": ["In", "In", "In", "Y", "In", "O", "Y", "Ga", "O", "Y", "O", "O", "O", "O", "O", "O", "Ga", "Ga", "Ga", "Ga", "O", "O", "O", "O", "Ga", "Ga", "Ga", "Ga", "O", "O", "O", "O", "O", "O", "O", "O", "Ga", "Ga", "Ga", "Ga", "O", "O", "O", "O", "Ga", "Ga", "Ga", "Ga", "O", "O", "O", "O", "O", "O", "O", "O", "Ga", "Ga", "Ga", "Ga", "O", "O", "O", "O", "Ga", "Ga", "Ga", "Ga", "O", "O", "O", "O", "O", "O", "O", "Ga", "Ga", "O", "Ga", "Ga", "O", "O", "O", "O", "Ga", "Ga", "O", "O", "Ga", "Ga", "O", "O", "Y", "O", "O", "O", "Y", "Y", "In", "In", "In", "Ga", "Y", "In", "In", "In", "In", "Y", "In", "In", "In", "Y", "In", "In"], "cartesian_positions_angstrom": [[-4.491, -2.371, -17.912], [-5.992, -5.648, -17.965], [-1.444, -2.301, -17.836], [-2.936, -5.316, -16.431], [-6.024, -3.78, -15.893], [-5.932, -0.19, -14.443], [-1.458, -1.593, -13.606], [-4.665, -3.88, -13.618], [-5.506, -5.581, -13.296], [-7.553, -5.04, -12.999], [-2.989, -3.235, -13.045], [-6.151, -3.054, -12.778], [-1.531, -1.571, -11.126], [-4.535, -1.466, -11.095], [-7.635, -4.284, -10.917], [-4.526, -4.162, -10.964], [-3.06, -2.888, -10.876], [-6.029, -2.866, -10.855], [-4.564, -5.791, -10.081], [-4.559, -0.046, -9.872], [-3.093, -5.814, -8.984], [-6.028, -5.779, -8.982], [-3.032, -2.869, -8.947], [-6.076, -2.881, -8.949], [-4.551, -2.899, -7.874], [-1.518, -2.88, -7.869], [-6.088, -0.078, -7.022], [-3.028, -0.075, -7.022], [-4.556, -1.274, -7.036], [-1.52, -1.296, -6.961], [-7.596, -4.475, -6.925], [-4.556, -4.469, -6.9], [-3.032, -5.655, -5.066], [-6.082, -5.654, -5.067], [-3.038, -3.038, -4.931], [-6.076, -3.038, -4.931], [-7.596, -4.247, -4.864], [-4.557, -4.247, -4.864], [-6.076, -1.428, -4.054], [-3.038, -1.428, -4.054], [-4.557, -1.385, -3.02], [-1.519, -1.385, -3.02], [-7.596, -4.382, -2.931], [-4.557, -4.382, -2.931], [-6.076, -4.339, -1.897], [-3.038, -4.339, -1.897], [-4.557, -1.52, -1.087], [-1.519, -1.52, -1.087], [-3.038, -2.729, -1.02], [-6.076, -2.729, -1.02], [-3.038, -0.118, -0.913], [-6.076, -0.118, -0.913], [-4.557, -1.303, 0.913], [-1.519, -1.303, 0.913], [-7.596, -4.5, 1.02], [-4.557, -4.5, 1.02], [-6.076, -5.709, 1.087], [-3.038, -5.709, 1.087], [-4.557, -2.89, 1.897], [-1.519, -2.89, 1.897], [-3.038, -2.847, 2.931], [-6.076, -2.847, 2.931], [-3.038, -0.036, 3.02], [-6.076, -0.036, 3.02], [-4.557, -5.802, 4.054], [-7.596, -5.802, 4.054], [-3.038, -2.982, 4.864], [-6.076, -2.982, 4.864], [-7.596, -4.192, 4.931], [-4.557, -4.192, 4.931], [-1.513, -1.566, 5.077], [-4.563, -1.566, 5.077], [-3.038, -2.77, 6.889], [-6.076, -2.761, 6.919], [-3.039, -0.134, 7.012], [-1.531, -1.356, 7.028], [-4.546, -1.357, 7.03], [-6.076, -0.155, 7.112], [-6.077, -4.346, 7.889], [-3.04, -4.317, 7.917], [-7.587, -4.27, 8.977], [-4.569, -4.268, 8.982], [-1.578, -1.524, 8.981], [-4.493, -1.531, 8.988], [-6.076, -1.532, 9.841], [-3.031, -1.45, 10.092], [-3.034, -5.737, 10.835], [-6.081, -5.611, 10.935], [-7.575, -4.369, 10.904], [-4.6, -4.316, 10.91], [-3.028, -3.024, 11.165], [-6.087, -2.869, 11.183], [-6.192, -0.763, 12.857], [-4.409, -4.607, 12.873], [-7.722, -4.772, 12.95], [-2.053, -1.29, 13.503], [-2.962, -3.182, 13.649], [-6.01, -5.278, 14.142], [-5.246, -2.134, 15.736], [-8.846, -5.158, 16.504], [-2.322, -1.613, 16.734], [-5.749, -4.426, 17.045], [-5.76, -2.009, 19.153], [-7.291, -4.888, 19.312], [-4.139, -4.82, 19.314], [-2.716, -1.869, 19.556], [-1.147, -0.878, 21.975], [-2.69, -3.787, 22.135], [-5.731, -3.819, 21.921], [-4.264, -0.894, 22.018], [-4.25, -2.646, 24.811], [-5.72, -5.58, 24.573], [-8.748, -5.645, 25.024], [-7.206, -2.648, 24.766]]}, "structure_relaxed_in_r2scan": {"lattice_angstrom": [[-6.077, 0.0, 0.0], [-3.038, -5.808, 0.0], [0.38, -2.148, 45.336]], "species": ["In", "In", "In", "Y", "In", "O", "Y", "Ga", "O", "Y", "O", "O", "O", "O", "O", "O", "Ga", "Ga", "Ga", "Ga", "O", "O", "O", "O", "Ga", "Ga", "Ga", "Ga", "O", "O", "O", "O", "O", "O", "O", "O", "Ga", "Ga", "Ga", "Ga", "O", "O", "O", "O", "Ga", "Ga", "Ga", "Ga", "O", "O", "O", "O", "O", "O", "O", "O", "Ga", "Ga", "Ga", "Ga", "O", "O", "O", "O", "Ga", "Ga", "Ga", "Ga", "O", "O", "O", "O", "O", "O", "O", "Ga", "Ga", "O", "Ga", "Ga", "O", "O", "O", "O", "Ga", "Ga", "O", "O", "Ga", "Ga", "O", "O", "Y", "O", "O", "O", "Y", "Y", "In", "In", "In", "Ga", "Y", "In", "In", "In", "In", "Y", "In", "In", "In", "Y", "In", "In"], "cartesian_positions_angstrom": [[-4.452, -2.377, -17.869], [-5.997, -5.59, -17.968], [-1.433, -2.246, -17.94], [-2.902, -5.327, -16.482], [-6.06, -3.722, -15.901], [-5.921, -0.181, -14.459], [-1.446, -1.562, -13.626], [-4.664, -3.834, -13.692], [-5.494, -5.562, -13.246], [-7.544, -4.992, -13.059], [-3.002, -3.198, -12.952], [-6.141, -3.016, -12.757], [-1.52, -1.572, -11.069], [-4.539, -1.498, -11.024], [-7.627, -4.296, -10.91], [-4.534, -4.164, -10.865], [-3.062, -2.896, -10.911], [-6.026, -2.878, -10.855], [-4.569, -5.804, -10.044], [-4.562, -0.042, -9.878], [-3.084, -5.815, -8.943], [-6.044, -5.785, -8.941], [-3.023, -2.874, -8.925], [-6.081, -2.885, -8.915], [-4.546, -2.901, -7.887], [-1.52, -2.879, -7.865], [-6.085, -0.087, -7.019], [-3.031, -0.084, -7.018], [-4.556, -1.292, -6.98], [-1.521, -1.3, -6.919], [-7.596, -4.473, -6.88], [-4.555, -4.47, -6.868], [-3.035, -5.649, -5.034], [-6.08, -5.648, -5.034], [-3.038, -3.038, -4.931], [-6.076, -3.038, -4.931], [-7.596, -4.247, -4.864], [-4.557, -4.247, -4.864], [-6.076, -1.428, -4.054], [-3.038, -1.428, -4.054], [-4.557, -1.385, -3.02], [-1.519, -1.385, -3.02], [-7.596, -4.382, -2.931], [-4.557, -4.382, -2.931], [-6.076, -4.339, -1.897], [-3.038, -4.339, -1.897], [-4.557, -1.52, -1.087], [-1.519, -1.52, -1.087], [-3.038, -2.729, -1.02], [-6.076, -2.729, -1.02], [-3.038, -0.118, -0.913], [-6.076, -0.118, -0.913], [-4.557, -1.303, 0.913], [-1.519, -1.303, 0.913], [-7.596, -4.5, 1.02], [-4.557, -4.5, 1.02], [-6.076, -5.709, 1.087], [-3.038, -5.709, 1.087], [-4.557, -2.89, 1.897], [-1.519, -2.89, 1.897], [-3.038, -2.847, 2.931], [-6.076, -2.847, 2.931], [-3.038, -0.036, 3.02], [-6.076, -0.036, 3.02], [-4.557, -5.802, 4.054], [-7.596, -5.802, 4.054], [-3.038, -2.982, 4.864], [-6.076, -2.982, 4.864], [-7.596, -4.192, 4.931], [-4.557, -4.192, 4.931], [-1.516, -1.574, 5.043], [-4.564, -1.574, 5.044], [-3.041, -2.77, 6.859], [-6.079, -2.764, 6.883], [-3.042, -0.127, 6.968], [-1.533, -1.351, 7.028], [-4.549, -1.352, 7.03], [-6.08, -0.142, 7.043], [-6.085, -4.351, 7.898], [-3.048, -4.322, 7.917], [-7.599, -4.279, 8.953], [-4.573, -4.274, 8.954], [-1.572, -1.514, 8.95], [-4.502, -1.513, 8.955], [-6.076, -1.529, 9.844], [-3.032, -1.458, 10.074], [-3.045, -5.747, 10.827], [-6.082, -5.603, 10.872], [-7.587, -4.361, 10.928], [-4.606, -4.311, 10.931], [-3.051, -3.043, 11.09], [-6.093, -2.894, 11.131], [-6.252, -0.744, 12.88], [-4.418, -4.581, 12.888], [-7.732, -4.731, 12.896], [-2.148, -1.293, 13.327], [-2.979, -3.173, 13.767], [-6.064, -5.294, 14.14], [-5.381, -2.106, 15.71], [-8.664, -5.111, 16.532], [-2.416, -1.614, 16.716], [-5.657, -4.45, 17.032], [-5.74, -1.972, 19.042], [-7.198, -4.898, 19.321], [-4.048, -4.753, 19.292], [-2.698, -1.876, 19.538], [-1.137, -0.875, 21.901], [-2.704, -3.777, 22.182], [-5.738, -3.827, 21.878], [-4.257, -0.905, 22.008], [-4.213, -2.693, 24.898], [-5.687, -5.62, 24.548], [-8.715, -5.697, 25.041], [-7.153, -2.649, 24.748]]}}, {"contact_face": "(111)", "contact_strains_percent": [2.8, -6.9], "area_angstrom2": 35.3, "formula": "Ga36In17O56Y10", "electron_barrier_eV": 0.28, "hole_barrier_eV": 3.91, "interface_energy_J_per_m2": -2.28, "k_mesh": [6, 6, 1], "largest_force_eV_per_angstrom": 0.115, "relaxation_settled": true, "thickest_mixed_layer_angstrom": 3.6, "contact_atoms": 27, "contact_atoms_over_3.6_angstrom_from_the_semiconductors": 13, "structure_from_the_learned_potential": {"lattice_angstrom": [[-6.077, 0.0, 0.0], [-3.038, -5.808, 0.0], [3.278, 1.98, 47.24]], "species": ["In", "In", "In", "Y", "In", "In", "In", "Y", "Ga", "O", "Y", "Ga", "O", "Y", "O", "O", "O", "O", "O", "Ga", "Ga", "O", "Ga", "Ga", "O", "O", "O", "O", "Ga", "Ga", "Ga", "Ga", "O", "O", "O", "O", "O", "O", "O", "O", "Ga", "Ga", "Ga", "Ga", "O", "O", "O", "O", "Ga", "Ga", "Ga", "Ga", "O", "O", "O", "O", "O", "O", "O", "O", "Ga", "Ga", "Ga", "Ga", "O", "O", "O", "O", "Ga", "Ga", "Ga", "Ga", "O", "O", "O", "O", "O", "O", "O", "Ga", "Ga", "O", "Ga", "Ga", "O", "O", "O", "O", "Ga", "Ga", "O", "Ga", "Ga", "O", "O", "O", "O", "O", "Y", "Ga", "O", "Y", "O", "In", "Y", "Ga", "In", "In", "Y", "In", "In", "In", "In", "Y", "In", "In", "In", "Y", "In"], "cartesian_positions_angstrom": [[-3.143, -5.425, -20.43], [-4.673, -2.532, -20.096], [-6.135, -5.362, -19.592], [-1.624, -2.518, -19.579], [-9.004, -5.558, -17.683], [-4.241, -2.074, -17.218], [-1.229, -1.895, -16.2], [-5.991, -4.908, -16.047], [-2.963, -3.972, -15.607], [-6.268, -5.5, -13.97], [-4.585, -1.706, -13.788], [-7.646, -4.136, -13.182], [-8.732, -5.683, -13.235], [-1.53, -0.641, -12.887], [-6.289, -2.751, -12.899], [-2.863, -2.667, -12.84], [-7.573, -4.232, -11.122], [-4.569, -4.313, -11.09], [-4.551, -1.584, -11.078], [-6.045, -2.911, -10.91], [-3.076, -2.905, -10.893], [-1.514, -1.496, -10.838], [-7.602, -5.818, -10.087], [-4.557, -5.716, -9.837], [-6.147, -5.734, -8.981], [-9.047, -5.724, -8.978], [-6.057, -2.935, -8.979], [-3.053, -2.942, -8.976], [-1.514, -2.907, -7.919], [-4.557, -2.886, -7.874], [-3.051, -0.07, -7.027], [-6.063, -0.069, -7.025], [-1.518, -1.271, -7.095], [-4.557, -1.293, -6.991], [-4.556, -4.475, -6.918], [-7.594, -4.459, -6.894], [-3.043, -5.661, -5.073], [-6.07, -5.661, -5.073], [-3.038, -3.038, -4.931], [-6.076, -3.038, -4.931], [-7.596, -4.247, -4.864], [-4.557, -4.247, -4.864], [-6.076, -1.428, -4.054], [-3.038, -1.428, -4.054], [-4.557, -1.385, -3.02], [-1.519, -1.385, -3.02], [-7.596, -4.382, -2.931], [-4.557, -4.382, -2.931], [-6.076, -4.339, -1.897], [-3.038, -4.339, -1.897], [-4.557, -1.52, -1.087], [-1.519, -1.52, -1.087], [-3.038, -2.729, -1.02], [-6.076, -2.729, -1.02], [-3.038, -0.118, -0.913], [-6.076, -0.118, -0.913], [-4.557, -1.303, 0.913], [-1.519, -1.303, 0.913], [-7.596, -4.5, 1.02], [-4.557, -4.5, 1.02], [-6.076, -5.709, 1.087], [-3.038, -5.709, 1.087], [-4.557, -2.89, 1.897], [-1.519, -2.89, 1.897], [-3.038, -2.847, 2.931], [-6.076, -2.847, 2.931], [-3.038, -0.036, 3.02], [-6.076, -0.036, 3.02], [-4.557, -5.802, 4.054], [-7.596, -5.802, 4.054], [-3.038, -2.982, 4.864], [-6.076, -2.982, 4.864], [-7.596, -4.192, 4.931], [-4.557, -4.192, 4.931], [-1.513, -1.568, 5.078], [-4.563, -1.567, 5.078], [-3.039, -2.772, 6.904], [-6.076, -2.753, 6.926], [-3.038, -0.129, 7.005], [-1.534, -1.352, 7.025], [-4.546, -1.35, 7.025], [-6.078, -0.152, 7.103], [-6.072, -4.339, 7.879], [-3.037, -4.324, 7.924], [-7.576, -4.307, 8.987], [-4.573, -4.292, 8.992], [-1.586, -1.5, 8.982], [-4.497, -1.496, 8.986], [-6.08, -1.51, 9.851], [-3.042, -1.398, 10.075], [-3.05, -5.733, 10.86], [-7.567, -4.319, 10.905], [-4.59, -4.31, 10.914], [-6.092, -2.925, 11.09], [-6.057, -5.656, 11.11], [-3.018, -2.982, 11.116], [-7.82, -4.486, 12.875], [-4.368, -4.506, 12.896], [-6.107, -0.776, 12.915], [-3.057, -3.056, 13.134], [-4.226, -1.591, 13.307], [-6.117, -5.555, 13.701], [-1.732, -1.765, 13.938], [-2.809, -5.134, 16.205], [-1.496, -2.057, 16.169], [-4.496, -2.205, 16.588], [-5.872, -4.825, 16.697], [-2.992, -3.23, 18.949], [-4.418, -0.272, 19.202], [-1.365, -0.235, 19.058], [-6.024, -3.076, 19.149], [-7.439, -4.173, 21.777], [-5.84, -1.227, 21.912], [-4.4, -4.204, 21.863], [-2.814, -1.342, 21.696], [-4.398, -2.253, 24.586], [-6.062, -5.322, 24.482], [-1.39, -2.308, 24.379], [-2.983, -5.133, 24.751]]}, "structure_relaxed_in_r2scan": {"lattice_angstrom": [[-6.077, 0.0, 0.0], [-3.038, -5.808, 0.0], [3.0, 1.974, 47.245]], "species": ["In", "In", "In", "Y", "In", "In", "In", "Y", "Ga", "O", "Y", "Ga", "O", "Y", "O", "O", "O", "O", "O", "Ga", "Ga", "O", "Ga", "Ga", "O", "O", "O", "O", "Ga", "Ga", "Ga", "Ga", "O", "O", "O", "O", "O", "O", "O", "O", "Ga", "Ga", "Ga", "Ga", "O", "O", "O", "O", "Ga", "Ga", "Ga", "Ga", "O", "O", "O", "O", "O", "O", "O", "O", "Ga", "Ga", "Ga", "Ga", "O", "O", "O", "O", "Ga", "Ga", "Ga", "Ga", "O", "O", "O", "O", "O", "O", "O", "Ga", "Ga", "O", "Ga", "Ga", "O", "O", "O", "O", "Ga", "Ga", "O", "Ga", "Ga", "O", "O", "O", "O", "O", "Y", "Ga", "O", "Y", "O", "In", "Y", "Ga", "In", "In", "Y", "In", "In", "In", "In", "Y", "In", "In", "In", "Y", "In"], "cartesian_positions_angstrom": [[-2.89, -5.362, -20.48], [-4.492, -2.445, -20.162], [-5.911, -5.181, -19.704], [-1.458, -2.374, -19.316], [-8.973, -5.574, -17.695], [-4.205, -2.144, -17.261], [-1.07, -1.862, -16.078], [-5.948, -4.965, -16.084], [-2.907, -3.975, -15.67], [-6.276, -5.553, -14.013], [-4.626, -1.708, -13.758], [-7.718, -4.129, -13.329], [-8.705, -5.721, -13.038], [-1.543, -0.675, -12.936], [-6.312, -2.806, -12.863], [-2.9, -2.671, -12.811], [-7.602, -4.207, -11.01], [-4.592, -4.29, -11.017], [-4.567, -1.612, -10.991], [-6.078, -2.933, -10.906], [-3.081, -2.926, -10.884], [-1.535, -1.493, -10.832], [-7.628, -5.815, -10.067], [-4.58, -5.731, -9.843], [-6.158, -5.75, -8.941], [-9.082, -5.741, -8.936], [-6.075, -2.92, -8.928], [-3.061, -2.93, -8.924], [-1.528, -2.899, -7.901], [-4.57, -2.879, -7.867], [-3.063, -0.075, -7.023], [-6.076, -0.074, -7.02], [-1.532, -1.281, -7.009], [-4.57, -1.297, -6.933], [-4.567, -4.471, -6.874], [-7.602, -4.46, -6.856], [-3.048, -5.652, -5.035], [-6.078, -5.652, -5.036], [-3.038, -3.038, -4.931], [-6.076, -3.038, -4.931], [-7.596, -4.247, -4.864], [-4.557, -4.247, -4.864], [-6.076, -1.428, -4.054], [-3.038, -1.428, -4.054], [-4.557, -1.385, -3.02], [-1.519, -1.385, -3.02], [-7.596, -4.382, -2.931], [-4.557, -4.382, -2.931], [-6.076, -4.339, -1.897], [-3.038, -4.339, -1.897], [-4.557, -1.52, -1.087], [-1.519, -1.52, -1.087], [-3.038, -2.729, -1.02], [-6.076, -2.729, -1.02], [-3.038, -0.118, -0.913], [-6.076, -0.118, -0.913], [-4.557, -1.303, 0.913], [-1.519, -1.303, 0.913], [-7.596, -4.5, 1.02], [-4.557, -4.5, 1.02], [-6.076, -5.709, 1.087], [-3.038, -5.709, 1.087], [-4.557, -2.89, 1.897], [-1.519, -2.89, 1.897], [-3.038, -2.847, 2.931], [-6.076, -2.847, 2.931], [-3.038, -0.036, 3.02], [-6.076, -0.036, 3.02], [-4.557, -5.802, 4.054], [-7.596, -5.802, 4.054], [-3.038, -2.982, 4.864], [-6.076, -2.982, 4.864], [-7.596, -4.192, 4.931], [-4.557, -4.192, 4.931], [-1.514, -1.578, 5.035], [-4.562, -1.578, 5.035], [-3.039, -2.777, 6.861], [-6.076, -2.762, 6.875], [-3.038, -0.125, 6.929], [-1.532, -1.346, 7.017], [-4.546, -1.345, 7.017], [-6.078, -0.136, 7.019], [-6.073, -4.355, 7.873], [-3.037, -4.33, 7.931], [-7.569, -4.326, 8.946], [-4.578, -4.316, 8.95], [-1.582, -1.491, 8.928], [-4.504, -1.49, 8.93], [-6.082, -1.517, 9.821], [-3.045, -1.43, 10.055], [-3.042, -5.77, 10.83], [-7.594, -4.297, 10.928], [-4.553, -4.294, 10.938], [-6.089, -2.926, 11.054], [-6.062, -5.664, 11.051], [-3.028, -3.047, 10.951], [-7.807, -4.523, 12.856], [-4.367, -4.598, 12.862], [-6.054, -0.884, 12.876], [-3.092, -3.275, 13.649], [-4.169, -1.725, 13.284], [-6.095, -5.656, 13.642], [-1.643, -1.7, 13.998], [-2.899, -4.886, 16.051], [-1.45, -1.962, 16.19], [-4.517, -2.106, 16.523], [-5.899, -4.761, 16.62], [-3.022, -3.145, 18.891], [-4.437, -0.165, 19.086], [-1.394, -0.177, 19.031], [-6.05, -2.965, 19.079], [-7.384, -4.073, 21.674], [-5.803, -1.168, 21.816], [-4.35, -4.112, 21.85], [-2.788, -1.233, 21.6], [-4.377, -2.128, 24.589], [-6.064, -5.234, 24.402], [-1.351, -2.207, 24.264], [-2.959, -5.02, 24.843]]}}], "notes_on_the_results": {"notes": ["in cells 1 and 2 one or more of the contact's atoms have at least four O neighbours, as in their oxide, which the mixed layer's thickness can miss; the barrier is that of this reacted interface", "in cell 1 the two interfaces together hold much more O than the semiconductor's formula gives, as the search could add and remove atoms; a real contact with less O to draw on could have another barrier", "at electron barriers under 0.31 eV the Fermi level is inside r²SCAN's own conduction band, whose electrons may hold the barrier up", "in all of its cells the two crystals have mixed, so the interface isn't abrupt: the barrier there is that of the mixed layer found, and not of the contact's own crystal and face, and the interface energy includes the heat of that reaction, as far as this thin cell and short search let it go", "the search could add or remove atoms at the chemical potentials given, as if from a reservoir, and the interface energy includes what that gained; had the two crystals been their only source, with pure elements left over, the same cells would give −0.57 J/m², or less if those elements reacted in turn", "the valence edge is the highest level on the k-mesh, without spin–orbit coupling, so the gap and the hole barrier may be a little over this method's converged values"]}, "run_times": ["structure search with the learned potential PET-MAD, 2 runs (114 to 119 atoms): 339 to 492 s each on 16 vCPUs (AMD EPYC, Intel Xeon).", "r²SCAN relaxation, 2 runs (114 to 119 atoms): 144 to 501 s each on 16 vCPUs (AMD EPYC, Intel Xeon).", "r²SCAN single point (114 atoms): 671 s on 16 vCPUs (AMD EPYC).", "r²SCAN single point (119 atoms): 184 s on 16 vCPUs (AMD EPYC)."]}